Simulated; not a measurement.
{"formula": "NaTlZnI4", "space_group": "P2_1/m", "property": "relaxed structure and formation energy", "method": {"name": "r²SCAN+rVV10", "program": "our DFT code"}, "notes": ["A learned potential took the relaxation's first steps, and DFT finished it. No distortion of lower symmetry was looked for, except any that an order of spins or orbitals brings, so the crystal may be unstable against one.", "The values with spin–orbit coupling rest on a further run, with no atom moved. All the others leave it out. In our tests on six compounds, our DFT code and VASP differed by 0.01 eV per atom on average in the coupling's effect on the formation energy.", "The hull is built from a list of measured and predicted phases of these elements, in the same method. Most of those were relaxed by a learned potential and then loosely by DFT, which in a few left the potential's cell as it was.", "Without spin–orbit coupling, which lowers free atoms of Tl, Pb, Bi and Po, the cohesive energy is too high.", "A label such as I1 counts that element's sites, in the structure's order.", "The formation energy is relative to bcc Na, hcp Tl, hcp Zn and solid I₂.", "Our list of phases has no other structure of this formula, so none was compared.", "Without spin–orbit coupling, the gap in r²SCAN+rVV10 of a halide of Tl or Pb is typically about 10% too narrow.", "With spin–orbit coupling a gap in r²SCAN+rVV10 is usually too narrow, so it needn't be nearer the real one than the gap without."], "values": {"formation_energy_eV_per_atom": -0.897, "energy_above_hull_meV_per_atom": 23, "cohesive_energy_eV_per_atom": 2.47, "band_gap_eV": 3.16, "gap_is_direct": false, "least_direct_gap_eV": 3.21, "density_g_per_cm3": 5.16, "volume_Å3_per_atom": 36.79, "magnetic_order": "none", "formation_energy_with_spin_orbit_eV_per_atom": -0.86, "band_gap_with_spin_orbit_eV": 2.77, "least_direct_gap_with_spin_orbit_eV": 2.83, "dimensions_of_bonding": 3, "is_polar": false, "nearest_neighbours_Å": {"Zn–I": 2.59, "Na–I": 3.15, "Tl–I": 3.42}, "neighbours": {"Na": "6 I at 3.15 to 3.40 Å [NaI₆ trigonal prism]", "Tl": "6 I (1 at 3.42, 1 at 3.50 and 4 at 3.53 Å) [TlI₆ trigonal prism; 2 more I at 4.20 Å]", "Zn": "4 I (1 at 2.59, 1 at 2.60 and 2 at 2.62 Å) [ZnI₄ tetrahedron, angles 101 to 113°]", "I1": "1 Zn at 2.59 Å, 1 Na at 3.15 Å and 1 Tl at 3.42 Å", "I2": "1 Zn at 2.60 Å, 1 Na at 3.27 Å and 1 Tl at 3.50 Å", "I3": "1 Zn at 2.62 Å, 2 Na at 3.31 and 3.40 Å and 2 Tl at 3.53 Å"}, "shortest_distances_of_other_pairs_Å": {"Na–Zn": 3.81, "Tl–Zn": 3.98}, "lowest_mixture_of_other_formulas": [{"formula": "Tl4ZnI6", "space_group": "Ama2", "share_of_atoms": 0.393, "formation_energy_eV_per_atom": -0.722, "structure_is_by_analogy": true}, {"formula": "ZnI2", "space_group": "I4_1/acd", "share_of_atoms": 0.321, "formation_energy_eV_per_atom": -0.673, "structure_is_from": "the Materials Project"}, {"formula": "NaI", "space_group": "Fm-3m", "share_of_atoms": 0.286, "formation_energy_eV_per_atom": -1.472, "structure_is_from": "the Materials Project"}], "energy_above_that_mixture_meV_per_atom": 23}, "structure": {"cell": {"a": 7.453, "b": 7.938, "c": 9.113, "beta": 107.17}, "sites": [["Na", "2e", 0.2384, 0.25, 0.0648], ["Tl", "2e", 0.2221, 0.25, 0.5536], ["Zn", "2e", 0.7738, 0.25, 0.1842], ["I", "2e", 0.5578, 0.25, 0.9036], ["I", "2e", 0.5859, 0.25, 0.3829], ["I", "4f", -0.0078, 0.005, 0.767]], "relaxed_in": "r²SCAN+rVV10", "before_relaxation": {"source": "a calculated one from the Alexandria database", "space_group": "P2_1/m", "cell": {"a": 7.71, "b": 8.175, "c": 9.307, "beta": 106.89}, "sites": [["Na", "2e", 0.2371, 0.25, 0.0625], ["Tl", "2e", 0.2251, 0.25, 0.5548], ["Zn", "2e", 0.7663, 0.25, 0.1828], ["I", "2e", 0.5559, 0.25, 0.9059], ["I", "2e", 0.5726, 0.25, 0.3726], ["I", "4f", 0.0037, 0.0006, 0.767]]}}, "notes_on_the_results": {"notes": ["Through its 6 I, Na shares faces with 2 Tl, edges with 2 Na and 2 Zn, and corners with 4 Tl and 2 Zn. Through its 6 I, Tl shares faces with 2 Na, edges with 2 Tl and 1 Zn, and corners with 4 Na and 4 Zn. Through its 4 I, Zn shares edges with 2 Na and 1 Tl, and corners with 2 Na and 4 Tl.", "No moments survive from a start with parallel spins.", "The band gap is indirect, from a point near k = (0, 0.2, 0.5) to Γ. The least direct gap lies at Γ. Here k is in the reciprocal axes of the conventional cell."], "on_the_method": {"known_error": "On compounds with a large volume per atom in our tests, it missed measured formation enthalpies by 0.06 eV per atom and volumes by 1.7% on average. Its competing phases and elements may have used any of our builds. Put on one zero, their energies agreed within 0.13 meV per atom in nine of ten, but about one magnetic run in fifty ended in another state."}}, "run_times": {"relaxation_and_ground_state": ["The learned potential PET-MAD, first guess at the structure, which DFT may not use (14 atoms): 22 s on 4 vCPUs (AMD EPYC).", "Our DFT code, r²SCAN+rVV10 single point (14 atoms, 3×3×3 k-mesh, spin-polarised): 4 s on 16 vCPUs (AMD EPYC).", "Our DFT code, r²SCAN+rVV10 single point (14 atoms, 18 k-points): 13 s on 4 vCPUs (Intel Xeon).", "Our DFT code, r²SCAN+rVV10 relaxation, 2 runs (14 atoms): 15 s (80 k-points, 2 steps) and 19 s (3×3×3 k-mesh, 7 steps) on 16 vCPUs (Intel Xeon).", "Our DFT code, r²SCAN+rVV10 single point with band energies, 2 runs (14 atoms, 3×3×3 k-mesh): 5 s (bands at 31 k-points) and 29 s (bands at 76 k-points) on 16 vCPUs.", "Our DFT code, r²SCAN+rVV10+SOC single point with band energies, 2 runs (14 atoms, 18 k-points): 10 s (bands at 14 k-points) and 10 s (with a search for the band edges over many further k-points) on 16 vCPUs (AMD EPYC).", "Together these used 27 vCPU-minutes."]}}